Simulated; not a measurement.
{"step": "PH* → H* + P*", "face": "RhAl(110)", "about": "Part of a network of reactions for the thermal atomic layer deposition of RhAl on itself. The slab was cut from the crystal at rev-vdW-DF2's lattice (a = 2.990 Å), and is 6.4 Å thick, with its lowest 50% of atoms held and Al and Rh outermost. In rev-vdW-DF2 it had the lowest surface energy of 8 endings of 5 low-index faces that aren't polar, each in its smallest cell, at chemical potentials midway between those of the film's equilibria with its two neighbouring solids. In rev-vdW-DF2's tests of this slab with Cl, CO and an adatom, a finer k-mesh than the energies' moved an energy of adsorption by up to 0.04 eV (2.3%), a wider cell (where the site was the same) by 0.009 eV (0.5%), and more held layers by 0.06 eV (3.7%), where the percentages are of those energies' mean size.", "method": "Plane-wave PAW DFT in our DFT code. rev-vdW-DF2 made the structures and vibrations, from starts that learned potentials proposed, and r²SCAN+rVV10, optB88-vdW and RPBE are single points on those structures. optB88-vdW is close kin to rev-vdW-DF2, so their agreement shows little, and RPBE has no dispersion, so it binds large fragments too weakly. A star marks what is adsorbed. Each fragment is alone in its cell on a clean face, where a film that grows is crowded and rough. Energies are electronic, with no zero-point energy unless they say so. The slab is Al32Rh32, with its lowest 32 atoms held, in a cell of 1.01 nm² by 22.5 Å, with a dipole correction. Its k-mesh is 2×2 shifted for structures and 3×3 for energies, which are extrapolated from a Gaussian smearing of 0.2 eV. Each energy had a search for lower electronic states. rev-vdW-DF2's also tested for a magnet, and the other methods have spin only where it found one. Wavenumbers are with the slab held still, so by the reduced mass the stretch of a bond to one of its atoms is too low, by up to about half where that atom is much the lighter. Reactants and products are each at their lowest found, and apart, from runs that aren't among those timed here. Atoms count as bonded within 1.22 times the sum of their covalent radii plus 0.1 Å, and hollows of different stacking aren't told apart.", "search": "The learned potential PET-MAD began 18 scans and 40 guesses with the bonds half made, and refined the lowest, which it also tried at 24 other places. Another learned potential climbed from 32 copies of the lowest tops. DFT tried 2 of the lowest paths, and a lower one may exist. Moves between sites and conformers are taken to be faster than the step. One calculator jumped between all these structures, which is the likely cause of any warning on its trajectory's energy.", "known_errors": ["Against 15 barriers of small molecules on Ru, Rh, Ir and NiAl, derived from measurements (three are those of functionals that match molecular beams, one of them RPBE), the mean absolute error was 0.41 eV (46% of the mean size) in rev-vdW-DF2, 0.50 (55%) in r²SCAN+rVV10, 0.35 (39%) in optB88-vdW and 0.16 (18%) in RPBE. On average rev-vdW-DF2 put the 7 from the gas 0.56 eV (77%) too low, the 5 splittings on the surface 0.29 eV (31%) too low and the 3 recombinations 0.28 eV (22%) too high. In rev-vdW-DF2, 29 differences between them of over 0.2 eV (0.87 on average) were 58% off, and 86% had the right sign. So rev-vdW-DF2 missed our pass mark (0.2 eV and 25%, with differences under 50% off and 85% right in sign). RPBE met it. Trends between faces are barely tested. No measured case had a halogen, a precursor or a large ligand, or was on Mo or a silicide.", "A random 162 steps were searched again on PET-MAD alone, about three times as hard and from another seed. In rev-vdW-DF2 its top was over 0.1 eV lower (about 14% of a typical barrier) in 24, and that much higher in 11. Only 10 of the lower ones were converged saddles that lead to the products, and those were at most 0.5 eV lower.", "As a test of the program alone, VASP made r²SCAN+rVV10 single points on the same structures for 1099 steps of smaller fragments without spin. Its barriers differed from our DFT code's by a mean 0.004 eV (0.6% of their mean size), and by at most 0.03."], "outcome": "The top is a saddle that was converged on DFT's forces, with a negative curvature along its mode. DFT relaxations from its two sides gave the structures before and after it. Those could stop at 0.05 eV/Å, so either may be a shelf and no true minimum.", "top_above_the_reactants_eV": {"rev-vdW-DF2": 0.25, "r²SCAN+rVV10": 0.27, "optB88-vdW": 0.28, "RPBE": 0.3, "range": "0.05 eV, 18% of their mean size (0.03 eV without RPBE)"}, "reaction_energy_eV": {"rev-vdW-DF2": -0.19, "r²SCAN+rVV10": -0.31, "optB88-vdW": -0.18, "RPBE": -0.12, "range": "0.19 eV, 95% of their mean size (0.13 eV without RPBE)", "signs": "agree"}, "rates": {"about": "By transition-state theory, at kT/h over the highest in free energy of the top and the two sides, with no tunnelling, diffusion or count of equivalent paths. Where two fragments meet, a constant is per site, and is to be multiplied by both coverages. The adsorbate's atoms vibrate harmonically on a rigid slab, with imaginary modes and those under 50 cm⁻¹ raised to that, which understates the entropy of what is loosely bound.", "°C": [200, 300, 400], "forward": {"rev-vdW-DF2_zero_point_change_to_the_top_eV": -0.07, "rev-vdW-DF2_prefactor_over_the_top_at_300_°C_per_s": "1.4e+13", "log10_rate_constant_per_s": {"rev-vdW-DF2": [11.2, 11.6, 11.9], "r²SCAN+rVV10": [11.0, 11.4, 11.7], "optB88-vdW": [10.9, 11.4, 11.7], "RPBE": [10.6, 11.1, 11.5], "range": [0.6, 0.5, 0.4], "range_without_RPBE": [0.3, 0.2, 0.2]}}, "backward": {"rev-vdW-DF2_zero_point_change_to_the_top_eV": -0.02, "rev-vdW-DF2_prefactor_over_the_top_at_300_°C_per_s": "1.3e+13", "log10_rate_constant_per_s": {"rev-vdW-DF2": [8.7, 9.5, 10.1], "r²SCAN+rVV10": [7.2, 8.3, 9.1], "optB88-vdW": [8.5, 9.3, 9.9], "RPBE": [8.8, 9.6, 10.2], "range": [1.6, 1.3, 1.1], "range_without_RPBE": [1.5, 1.2, 1.0]}}}, "in_rev-vdW-DF2": {"apart": {"PH*": "P to 1 Al and 2 Rh", "H*": "H to 1 Al and 2 Rh", "P*": "P to 2 Al and 2 Rh"}, "along_the_path": {"before": {"eV_against_the_top_on_the_structures_mesh": -0.06, "parting_P1–H2_Å": 1.61, "bonded": "P to 1 Al and 2 Rh; H to 1 Rh"}, "top": {"eV_against_the_top_on_the_structures_mesh": 0.0, "parting_P1–H2_Å": 1.99, "bonded": "P to 1 Al and 2 Rh; H to 1 Rh"}, "after": {"eV_against_the_top_on_the_structures_mesh": -0.27, "parting_P1–H2_Å": 3.25, "bonded": "P to 1 Al and 2 Rh; H to 2 Rh"}}, "at_the_top": {"bonds_to_the_slab_Å": {"P1–Rh(s)": [2.33, 2.47], "P1–Al(s)": [2.39], "H2–Rh(s)": [1.64]}, "bader_charge_e": -0.55, "bader_charges_e": {"P1": -0.45, "H2": -0.1}, "work_function_eV": {"clean": 5.05, "with_it": 5.12}, "d_band_centre_of_the_bonded_atoms_when_clean_eV": -1.61, "largest_move_of_a_slab_atom_Å": 0.17, "wavenumbers_cm-1": "438i 169 193 254 324 1737", "structure_Å": "P1 0.00 0.00 1.71; H2 -0.38 -1.95 1.60; Al(s) -1.48 0.86 0.05; Rh(s) -0.44 -1.70 -0.02; Rh(s) 1.28 0.70 -0.10"}}, "run_times": ["a search for a fragment's poses with the learned potential PET-MAD (66 atoms): 45 s on 16 vCPUs (AMD EPYC).", "a search for a step's saddles with the learned potential PET-MAD (66 atoms): 520 s on 16 vCPUs (AMD EPYC).", "rev-vdW-DF2 search for a saddle and its ends in our DFT code, with the learned potential PET-MAD choosing the steps (66 atoms): 248 s on 16 vCPUs (AMD EPYC).", "rev-vdW-DF2 relaxation of a slab in our DFT code (64 atoms): 21 s on 16 vCPUs (AMD EPYC).", "rev-vdW-DF2 single point on a slab in our DFT code, with a search for lower electronic states, 3 runs (64 to 66 atoms): 12 to 139 s each on 16 vCPUs (AMD EPYC).", "r²SCAN+rVV10 single point on a slab in our DFT code, with a search for lower electronic states, 2 runs (64 to 66 atoms): 55 to 72 s each on 16 vCPUs (AMD EPYC).", "optB88-vdW single point on a slab in our DFT code, with a search for lower electronic states, 2 runs (64 to 66 atoms): 19 to 30 s each on 16 vCPUs (AMD EPYC).", "RPBE single point on a slab in our DFT code, with a search for lower electronic states, 2 runs (64 to 66 atoms): 16 to 64 s each on 16 vCPUs (AMD EPYC, Intel Xeon).", "searches for saddles and their ends with a learned potential, and not DFT (66 atoms): 4 s on one shared H100.", "rev-vdW-DF2 force constants of an adsorbate by finite differences in our DFT code (66 atoms): 122 s on 16 vCPUs (AMD EPYC)."]}